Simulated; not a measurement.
{"formula": "CrGeSe3", "space_group": "P2_1/m", "property": "band gap and magnetic moments under pressure", "method": {"name": "r²SCAN+rVV10, from cells of slightly less and more volume with the shape and atoms relaxed, at 0 K", "program": "dft", "known_error": "In our tests of r²SCAN on nine mostly stiff crystals without moments, the gap's dE/d ln V was on average 1.0 eV from the measured one and its dE/dP 7 meV per GPa, though a soft crystal's error per GPa can be many times that, and those tests say nothing of a magnet's slopes."}, "notes": ["Its molecules, chains or layers are only weakly bound to one another, so the modulus, and any slope per GPa, is rough.", "The remaining notes are on the crystal's structure and ground state.", "A non-collinear magnetic order, of which none was calculated, may be lower.", "r²SCAN+rVV10 can choose the wrong magnetic order, or give one to a crystal that really has none."], "caution": "Some of these results are doubtful; see the notes after them.", "structure": {"cell": {"a": 6.459, "b": 3.677, "c": 9.158, "beta": 88.84}, "sites": [["Cr", "2e", 0.0762, 0.25, 0.3354], ["Ge", "2e", 0.4308, 0.25, 0.7025], ["Se", "2e", 0.0797, 0.25, 0.8146], ["Se", "2e", 0.3914, 0.25, 0.166], ["Se", "2e", 0.7608, 0.25, 0.5105]], "relaxed_in": "r²SCAN+rVV10", "starting_structure": "a calculated one from the Alexandria database"}, "values": {"gap_slope_with_pressure_meV_per_GPa": -19.6, "gap_slope_with_log_volume_eV": 0.64, "least_direct_gap_slope_with_log_volume_eV": 0.95, "log_moment_slope_with_log_volume": 0.3, "hydrostatic_bulk_modulus_GPa": 32.8}, "ground_state": {"method": "r²SCAN+rVV10", "program": "dft", "energy_above_hull_meV_per_atom": 47, "band_gap_eV": 0.07, "magnetic_order": "antiferromagnetic"}, "notes_on_the_results": {"notes": ["With 1% less and more volume (steps of 0.01 in ln V), and the shape and atoms relaxed, in the same magnetic order, the pressure changes by +0.35 and −0.31 GPa, which is a bulk modulus of 32.8 GPa. Each 1% of volume changes a by 0.13%, b by 0.14% and c by 0.73%, and the angles too.", "The r²SCAN+rVV10 gap changes by −6 meV when squeezed and by +7 meV when stretched, so dE/d ln V is 0.64 eV and dE/dP is −19.6 meV per GPa.", "The least direct gap changes by −9 meV when squeezed and by +10 meV when stretched, so its dE/d ln V is 0.95 eV and its dE/dP is −28.8 meV per GPa.", "The integral of the spin density's size, which is 0.78 μB per atom, changes by −0.31% when squeezed and by +0.29% when stretched, so d ln m/d ln V is 0.30.", "A slope of under 1 eV in the volume is within the method's error, so even its sign is unsure.", "The remaining notes are on the crystal's structure and ground state.", "The crystal lies 47 meV per atom above another structure of this formula, one built by analogy with a form of CrGeTe₃, in space group R-3.", "Against the structure on which the magnetic orders were first compared, the lowest one's relaxation strains the crystal by up to 1.7% and shifts atoms by up to 0.09 Å.", "Calculated moments can open a gap as narrow as this crystal's in one that is really a metal, as r²SCAN's do in TaSe₂, though a real gap may also be wider."]}, "run_times": {"this_property": ["r²SCAN+rVV10 relaxation in a fixed cell, 7 runs (20 atoms, 200 k-points, spin-polarised): from 39 s (1 step) to 2.1 min (4 steps) on 16 vCPUs, summing to 10 min.", "r²SCAN+rVV10 single point with band energies, 3 runs (20 atoms, 200 k-points, spin-polarised): from 56 s (bands at 81 k-points) to 1.8 min (bands at 179 k-points) on 16 vCPUs, summing to 4.4 min.", "Together these used 4.0 vCPU-hours."]}}